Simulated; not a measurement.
{"formula": "CaCrP2O7", "space_group": "P-1", "property": "magnetic ground state among collinear orders", "method": {"name": "r²SCAN+U (U = 1 eV on Cr)", "program": "dft", "known_error": "On oxides and halides with a U in our tests, it told rightly whether a magnet has a net moment or is an antiferromagnet in 158 of 184, missed measured ordered moments by 0.3 μB on average, and gave an order to 10 of 11 that really have none. Its competing phases and elements may have used one too. Put on one zero, their energies agreed within 0.13 meV per atom in nine of ten, but about one magnetic run in fifty ended in another state."}, "notes": ["The moments are spins alone, and a site's is that within a sphere whose radius is about 0.4 of its atom's shortest bond.", "In our tests on oxides, the gap in r²SCAN with a U missed measured ones by 0.5 eV on average, and was about as often too wide as too narrow."], "caution": "Some of these results are doubtful; see the notes after them.", "values": {"magnetic_order": "ferromagnetic", "kind_of_order_is_decided_in_this_method": false, "net_moment_μB_per_formula_unit": 4.0, "magnetisation_T": 0.35, "site_moments_μB": {"Cr": 3.15}, "list_of_orders": [{"order": "spins opposed in none of the Cr–Cr pairs at 3.70 Å, all at 5.07 Å, all at 5.34 Å and none at 5.37 Å", "energy_meV_per_magnetic_atom": -0.4}, {"order": "parallel spins", "energy_meV_per_magnetic_atom": 0}, {"order": "spins opposed in none of the Cr–Cr pairs at 3.70 Å, none at 5.07 Å, all at 5.34 Å and none at 5.37 Å", "energy_meV_per_magnetic_atom": 0.2}, {"order": "spins opposed in none of the Cr–Cr pairs at 3.70 Å, all at 5.07 Å, all at 5.34 Å and all at 5.37 Å", "energy_meV_per_magnetic_atom": 0.3}, {"order": "spins opposed in all of the Cr–Cr pairs at 3.70 Å, all at 5.07 Å, all at 5.34 Å and all at 5.37 Å", "energy_meV_per_magnetic_atom": 0.9}]}, "structure": {"cell": {"a": 6.398, "b": 6.45, "c": 7.052, "alpha": 67.43, "beta": 84.96, "gamma": 82.29}, "sites": [["Ca", "2i", 0.151, 0.226, 0.353], ["Cr", "2i", 0.333, 0.3988, 0.7388], ["P", "2i", 0.1611, 0.7359, 0.2377], ["P", "2i", 0.3638, 0.8656, 0.8227], ["O", "2i", 0.0136, 0.4004, 0.7714], ["O", "2i", 0.0908, 0.8848, 0.3562], ["O", "2i", 0.2211, 0.8999, 0.0118], ["O", "2i", 0.2524, 0.7138, 0.7544], ["O", "2i", 0.3516, 0.5625, 0.3227], ["O", "2i", 0.357, 0.109, 0.6641], ["O", "2i", 0.4169, 0.2329, 0.1031]], "relaxed_in": "r²SCAN+U (U = 1 eV on Cr)", "starting_structure": "a calculated one from the Materials Project"}, "ground_state": {"method": "r²SCAN+U", "program": "dft", "energy_above_hull_meV_per_atom": 26}, "notes_on_the_results": {"notes": ["By their coarse meshes of k-points, the list's energies can be several meV off.", "Another structure of this formula, a measured one (COD 1534853) in space group P-1 too but with its atoms arranged differently, lies 10 meV per atom below the crystal.", "The magnetic order is undecided, since the lowest states are too close to rank with confidence. One of them has opposed spins and no net moment, and the values are for another.", "No state is clearly lower than this one, of those found from 17 collinear starts. The list's distances and energies, per Cr, are from rougher runs with fewer k-points, on the structure relaxed from parallel spins. With the full k-points, and relaxed only where that promised a gain, the best other state lies 0.4 meV per Cr lower. That is so slight that parallel spins are shown by convention. In the rougher runs, an opposed order at +2.0 meV per Cr has a gap in r²SCAN+U that is 0.28 eV wider than parallel spins'. The list leaves out further states, from +0.4 up.", "The electrons with a U may settle in several states, and this is the lowest that a search found in this cell."]}}